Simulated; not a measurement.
{"formula": "Ca2Fe2O5", "space_group": "Pbam", "property": "magnetic ground state among collinear orders", "method": {"name": "r²SCAN+U (U = 2.5 eV on Fe)", "program": "dft", "known_error": "On oxides and halides with a U in our tests, it told rightly whether a magnet has a net moment or is an antiferromagnet in 158 of 184, missed measured ordered moments by 0.3 μB on average, and gave an order to 10 of 11 that really have none. Its competing phases and elements may have used any of our builds. Put on one zero, their energies agreed within 0.13 meV per atom in nine of ten, but about one magnetic run in fifty ended in another state."}, "notes": ["The moments are spins alone, and a site's is that within a sphere whose radius is about 0.4 of its atom's shortest bond.", "A label such as O3 counts that element's sites, in the structure's order.", "In our tests on oxides, the gap in r²SCAN with a U missed measured ones by 0.5 eV on average, and was about as often too wide as too narrow."], "caution": "Some of these results are doubtful; see the notes after them.", "structure": {"cell": {"a": 5.365, "b": 10.072, "c": 3.967}, "sites": [["Ca", "4g", 0.2233, 0.1167, 0], ["Fe", "4h", 0.2469, 0.3614, 0.5], ["O", "2b", 0, 0, 0.5], ["O", "4g", 0.2208, 0.3832, 0], ["O", "4h", 0.0982, 0.6939, 0.5]], "relaxed_in": "r²SCAN+U (U = 2.5 eV on Fe)", "starting_structure": "a calculated one from the Alexandria database"}, "values": {"magnetic_order": "antiferromagnetic", "kind_of_order_is_decided_in_this_method": true, "net_moment_μB_per_formula_unit": 0.0, "site_moments_μB": {"Fe": [3.73, -3.73], "O3": [0.06, -0.06]}, "list_of_orders": [{"order": "the ground state's order (spins opposed in all of the Fe–Fe pairs at 3.53 Å, all at 3.85 Å, all at 3.93 Å and all at 3.96 Å)", "energy_meV_per_magnetic_atom": -281}, {"order": "spins opposed in all of the Fe–Fe pairs at 3.53 Å, none at 3.85 Å, none at 3.93 Å and all at 3.96 Å", "energy_meV_per_magnetic_atom": -232}, {"order": "spins opposed in half of the Fe–Fe pairs at 3.53 Å, none at 3.85 Å, all at 3.93 Å and all at 3.96 Å", "energy_meV_per_magnetic_atom": -222}, {"order": "spins opposed in all of the Fe–Fe pairs at 3.53 Å, all at 3.85 Å, all at 3.93 Å and none at 3.96 Å", "energy_meV_per_magnetic_atom": -196}, {"order": "parallel spins", "energy_meV_per_magnetic_atom": 0}]}, "ground_state": {"method": "r²SCAN+U", "program": "dft", "energy_above_hull_meV_per_atom": 40}, "notes_on_the_results": {"notes": ["By their coarse meshes of k-points, the list's energies can be several meV off.", "The crystal lies 40 meV per atom above another structure of this formula, a measured one (COD 7229416) in space group Pnma.", "Spins are opposed in all of the Fe–Fe pairs at 3.50 Å and in all at 3.85 Å. The pairs that O bridges at over 140° are Fe–O–Fe at 3.90 Å (180°) and 3.97 Å (165°), all opposed.", "This is the lowest state found from 14 collinear starts. The list's distances and energies, per Fe, are from rougher runs with fewer k-points, on the structure relaxed from parallel spins. With the two compared states relaxed and with the full k-points, this state lies 291 meV per Fe below parallel spins. The list leaves out further states, from −175 up."]}}